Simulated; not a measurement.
{"formula": "Na6H5Cl", "space_group": "C2/m", "property": "effective masses", "method": {"name": "r²SCAN without spin–orbit coupling or phonons, as the bare bands' conductivity masses, averaged over each edge's carriers at 300 K", "program": "The DFT code and BoltzTraP2 26.3.1", "known_error": "In our tests against HSE06 with spin–orbit coupling, r²SCAN's mean masses were 8% off for the electrons of 12 semiconductors and 13% off for the holes of nine, which were mostly too light."}, "notes": ["A carrier's mass is the harmonic mean over directions.", "The distance to the next band is the least at one k-point, among the states within 0.1 eV of the edge.", "Coordinates of k are in the reciprocal axes of the conventional cell.", "The remaining notes are on the crystal's structure and ground state.", "The gap in r²SCAN is typically 20 to 30% too narrow, by our tests."], "structure": {"cell": {"a": 6.123, "b": 10.636, "c": 6.092, "beta": 109.39}, "sites": [["Na", "4i", 0.2319, 0, 0.769], ["Na", "8j", 0.2332, 0.18, 0.2448], ["H", "2a", 0, 0, 0], ["H", "4g", 0, 0.3301, 0], ["H", "4h", 0, 0.1669, 0.5], ["Cl", "2d", 0, 0.5, 0.5]], "relaxed_in": "r²SCAN", "starting_structure": "a calculated one from the Alexandria database"}, "values": {"electron_mass_mₑ": 0.73, "electron_masses_by_direction_mₑ": {"at 3° from the normal to the bc plane": 0.4, "at 3° from c": 0.87, "along b": 2.3}, "electron_density_of_states_mass_mₑ": 1.1, "effective_density_of_conduction_states_at_300_K_per_cm3": 2.7e+19, "conduction_bottom_at": "zone-boundary point k = (0, 1, 0)", "distance_to_the_next_conduction_band_eV": 0.54, "hole_mass_mₑ": 2.4, "hole_masses_by_direction_mₑ": {"at 10° from [10−1]": 2.1, "along b": 2.2, "at 10° from [101]": 3.1}, "hole_density_of_states_mass_mₑ": 5.3, "effective_density_of_valence_states_at_300_K_per_cm3": 3e+20, "valence_top_at": "near k = (0.3, 0, 0.3)", "distance_to_the_next_valence_band_eV": 0.07}, "ground_state": {"method": "r²SCAN", "program": "dft", "energy_above_hull_meV_per_atom": 30, "magnetic_order": "none"}, "run_times": {"this_property": ["r²SCAN single point with band energies, 5 runs (12 atoms, 60 k-points): from 7 s (bands at 94 k-points) to 25 s (bands at 320 k-points) on 16 vCPUs (Intel Xeon), summing to 56 s.", "r²SCAN single point with band energies (12 atoms, 60 k-points, bands at 1 k-point): 6 s on 4 vCPUs (Intel Xeon).", "BoltzTraP2, band interpolation and Boltzmann transport (12 atoms, 4 bands, 612 irreducible k-points): 6 s on 4 vCPUs (AMD EPYC).", "Together these used 16 vCPU-minutes."]}}